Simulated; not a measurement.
{"formula": "C8H6N2S6", "space_group": "P2_1/c", "property": "relaxed structure and formation energy", "method": {"name": "r²SCAN+rVV10", "program": "dft", "known_error": "On molecular and organic crystals with hydrogen in our tests, none with a Hubbard U, it put 14 formation energies 0.1 eV per atom below their measured enthalpies, and made volumes 5% too small, on average. Its competing phases and elements may have used any of our builds. Put on one zero, their energies agreed within 0.13 meV per atom in nine of ten, but about one magnetic run in fifty ended in another state."}, "notes": ["The hull is built from a list of measured and predicted phases of these elements, in the same method. Most of those were relaxed by a learned potential and then loosely by DFT, which in a few left the potential's cell as it was.", "The formation energy leaves out zero-point energy, which matters with so much hydrogen.", "The cohesive energy is relative to free atoms, and not to free molecules.", "An organic compound can lie far above the hull and still keep, since its bonds change only over high barriers.", "The groups are judged by their atoms' distances, and leave out bonds to metals.", "A label such as C1 counts that element's sites, in the structure's order.", "The formation energy is relative to graphite, H₂ molecules, N₂ molecules and orthorhombic S₈.", "Our list of phases has no other structure of this formula, so none was compared."], "caution": "Some of these results are doubtful; see the notes after them.", "values": {"formation_energy_eV_per_atom": 0.065, "energy_above_hull_meV_per_atom": 220, "cohesive_energy_eV_per_atom": 4.65, "band_gap_eV": 0.61, "gap_is_direct": false, "least_direct_gap_eV": 0.83, "density_g_per_cm3": 1.84, "volume_Å3_per_atom": 13.25, "magnetic_order": "none", "covalent_groups_of_non_metals_per_formula_unit": {"C8H6N2S6": 1}, "dimensions_of_bonding": 0, "is_polar": false, "nearest_neighbours_Å": {"C–H": 1.09, "C–N": 1.37, "C–C": 1.38, "C–S": 1.64}, "neighbours": {"C1": "1 N at 1.37 Å, 1 C at 1.45 Å (N–C–C 111°) and 1 S at 1.65 Å", "C2": "2 C at 1.38 and 1.45 Å (124° apart) and 1 S at 1.74 Å", "C3": "3 H at 1.09 Å and 1 N at 1.45 Å", "C4": "1 N at 1.37 Å and 2 S at 1.64 and 1.76 Å", "H1, H2 and H3": "1 C at 1.09 Å", "N": "3 C (2 at 1.37 and 1 at 1.45 Å)", "S1 and S3": "1 C at 1.64 to 1.65 Å", "S2": "2 C at 1.74 and 1.76 Å (91° apart)"}, "lowest_mixture_of_other_formulas": [{"formula": "(NH4)2S5", "space_group": "P2_1/c", "share_of_atoms": 0.511, "formation_energy_eV_per_atom": -0.3, "structure_is_from": "the Materials Project"}, {"formula": "C", "share_of_atoms": 0.364}, {"formula": "S", "share_of_atoms": 0.102}, {"formula": "N2", "space_group": "P4_2/mnm", "share_of_atoms": 0.023, "formation_energy_eV_per_atom": -0.047, "structure_is_from": "the Materials Project"}], "energy_above_that_mixture_meV_per_atom": 220}, "measured": ["Measured at 150 K: a = 4.046 Å, b = 9.986 Å, c = 14.858 Å and β = 94.70° (Iijima et al., Journal of Materials Chemistry C, 2017; COD 7236870). The relaxed volume is 2.5% smaller. In the measured cell, the relaxed fractional coordinates put every atom but H within 0.06 Å of its measured place, and every H within 0.16 Å. A measured place of H is often rough, above all where it was found with X-rays, which hardly see H and put it too near the atom that it is bonded to.", "Measured: volume 13.60 Å³/atom (150 K, diffraction)."], "structure": {"cell": {"a": 3.989, "b": 9.927, "c": 14.789, "beta": 95.4}, "sites": [["C", "4e", 0.0181, 0.1851, 0.4629], ["C", "4e", 0.0478, 0.0398, 0.4653], ["C", "4e", 0.1404, 0.1183, 0.8698], ["C", "4e", 0.2609, 0.1455, 0.3285], ["H", "4e", 0.1175, 0.5804, 0.6367], ["H", "4e", 0.2571, 0.1002, 0.8075], ["H", "4e", 0.2801, 0.0682, 0.9272], ["N", "4e", 0.1402, 0.2375, 0.3864], ["S", "4e", 0.1388, 0.7218, 0.4587], ["S", "4e", 0.2195, 0.5194, 0.8691], ["S", "4e", 0.4268, 0.1767, 0.2332]], "relaxed_in": "r²SCAN+rVV10", "before_relaxation": {"source": "a measured one from the Crystallography Open Database", "space_group": "P2_1/c", "cell": {"a": 4.046, "b": 9.986, "c": 14.858, "beta": 94.7}, "sites": [["C", "4e", 0.0118, 0.1853, 0.4636], ["C", "4e", 0.0475, 0.0403, 0.4659], ["C", "4e", 0.13, 0.1175, 0.8703], ["C", "4e", 0.2611, 0.1478, 0.3298], ["H", "4e", 0.0995, 0.5853, 0.6341], ["H", "4e", 0.2292, 0.0993, 0.8136], ["H", "4e", 0.2574, 0.0714, 0.92], ["N", "4e", 0.1345, 0.2382, 0.3875], ["S", "4e", 0.1524, 0.7238, 0.4593], ["S", "4e", 0.2286, 0.5164, 0.8701], ["S", "4e", 0.4275, 0.1802, 0.2353]]}}, "notes_on_the_results": {"notes": ["DFT reaches this structure both by itself and after a learned potential has taken the relaxation's first steps. No distortion of lower symmetry was looked for, except any that an order of spins or orbitals brings, so the crystal may be unstable against one.", "With a gap as narrow as this crystal's, r²SCAN+rVV10 can put the wrong valley lowest, as it does in Ge.", "The strongest bonds, judged by their lengths, form separate C₈H₆N₂S₆ groups, and the shortest contact between those is H–H at 2.56 Å. Between atoms other than H it is C–C at 3.48 Å.", "No moments survive from a start with parallel spins.", "The band gap is indirect, from the zone-boundary point k = (0.5, 0, 0) to Γ. The least direct gap lies at a point near k = (0.32, 0, 0). Here k is in the reciprocal axes of the conventional cell.", "In our tests on crystals of molecules, so narrow a gap in r²SCAN+rVV10 was typically 25 to 40% narrower than HSE06's, which may itself be too narrow."]}, "run_times": {"relaxation_and_ground_state": ["The learned potential PET-MAD, first guess at the structure, which DFT may not use (44 atoms): 36 s on 4 vCPUs (AMD EPYC).", "r²SCAN+rVV10 single point, 2 runs (44 atoms, spin-polarised): 12 s (16 k-points) and 20 s (20 k-points) on 16 vCPUs (AMD EPYC).", "r²SCAN+rVV10 relaxation, 5 runs (44 atoms): from 9 s (32 k-points, 2 steps) to 37 s (36 k-points, 14 steps) on 16 vCPUs (AMD EPYC), summing to 1.7 min.", "r²SCAN+rVV10 single point with band energies, 3 runs (44 atoms, 48 k-points): from 14 s (bands at 11 k-points) to 27 s (bands at 104 k-points) on 16 vCPUs (AMD EPYC), summing to 57 s.", "Together these used 53 vCPU-minutes."]}}